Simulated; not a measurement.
{"formula": "UMo5O16", "space_group": "P2", "property": "relaxed structure and formation energy", "method": {"name": "r²SCAN+U (U = 1 eV on uranium and 2.7 eV on Mo)", "program": "dft", "known_error": "On oxides and halides of Ce and uranium in our tests, it missed measured formation enthalpies by 0.04 eV per atom on average."}, "notes": ["A learned potential took the relaxation's first steps, and DFT finished it. No distortion of lower symmetry was looked for, except any that an order of spins or orbitals brings, so the crystal may be unstable against one.", "The values with spin–orbit coupling rest on a further run, with no atom moved and the spins started along c. All the others leave it out.", "The hull is built from a list of measured and predicted phases of these elements, in the same method. Most of those were relaxed by a learned potential and then loosely by DFT, which in a few left the potential's cell as it was.", "The energies of the metals with a U, and of O₂, F₂ and Cl₂, each have a shift that is fitted to measured formation enthalpies.", "A label such as Mo1 counts that element's sites, in the structure's order.", "The formation energy is relative to uranium's fitted energy, Mo's fitted energy and O₂'s fitted energy.", "Our list of phases has no other structure of this formula, so none was compared.", "The moments on uranium are the spins alone, without the orbital moment, which opposes the spin and is usually as large or larger. The real moments on uranium, and their order, may be quite different, or they may vanish.", "Uranium has no stable isotope, so this crystal is radioactive.", "Its gap is called direct or indirect in the zone of the magnetic cell, which is twice as large as the crystal's primitive cell and folds its bands.", "The formation energy isn't corrected for spin–orbit coupling.", "The gap in r²SCAN+U may be too narrow, but a U on Mo or W can also open a gap in a crystal that is really a metal.", "r²SCAN+U can choose the wrong magnetic order, or give one to a crystal that really has none."], "caution": "Some of these results are doubtful; see the notes after them.", "values": {"formation_energy_eV_per_atom": -2.2, "energy_above_hull_meV_per_atom": 0, "band_gap_eV": 1.17, "gap_is_direct": true, "least_direct_gap_eV": 1.17, "density_g_per_cm3": 5.51, "volume_Å3_per_atom": 13.34, "magnetic_order": "antiferromagnetic", "kind_of_order_is_decided_in_this_method": true, "net_moment_μB_per_formula_unit": 0.0, "band_gap_with_spin_orbit_eV": 1.11, "dimensions_of_bonding": 3, "is_polar": true, "nearest_neighbours_Å": {"Mo–O": 1.69, "U–O": 2.06}, "neighbours": {"U": "8 O (2 at 2.06 and 6 at 2.37 to 2.44 Å, the nearest two 180° apart) [UO₈ hexagonal bipyramid]", "Mo1 and Mo3": "6 O (1 at 1.69 to 1.70, 4 at 1.93 to 2.00 and 1 at 2.42 to 2.43 Å) [MoO₆ octahedron, uneven bonds, angles 75 to 104°]", "Mo2": "6 O (5 at 1.70 to 2.04 and 1 at 2.42 Å) [MoO₆ octahedron, uneven bonds, angles 74 to 103°]", "O1": "2 U at 2.06 Å (180° apart)", "O2, O5 and O6": "2 Mo (1 at 1.69 to 1.70 and 1 at 2.42 to 2.43 Å) (177 to 180° apart)", "O3, O7 and O8": "2 Mo at 1.96 to 2.04 Å (132 to 138° apart) and 1 U at 2.37 to 2.44 Å", "O4 and O9": "2 Mo at 1.82 to 1.97 Å (154 to 163° apart)"}, "shortest_distances_of_other_pairs_Å": {"U–Mo": 3.63, "Mo–Mo": 3.67}, "lowest_mixture_of_other_formulas": [{"formula": "UMo2O8", "space_group": "C2/c", "share_of_atoms": 0.5, "formation_energy_eV_per_atom": -2.454, "structure_is_from": "the Materials Project"}, {"formula": "Mo9O26", "space_group": "P2/c", "share_of_atoms": 0.398, "formation_energy_eV_per_atom": -1.916, "structure_is_from": "the Materials Project"}, {"formula": "MoO2", "space_group": "P4_2/mnm", "share_of_atoms": 0.102, "formation_energy_eV_per_atom": -2.052, "structure_is_from": "the Materials Project"}], "energy_above_that_mixture_meV_per_atom": -1}, "measured": ["Measured at 293 K: a = 7.182 Å, b = 4.134 Å, c = 9.903 Å and β = 90.20° (European Journal of Solid State and Inorganic Chemistry 32, 1137, 1995; COD 4030758). The relaxed volume is 0.2% smaller. In the measured cell, the relaxed fractional coordinates put every atom within 0.12 Å of its measured place.", "Measured: volume 13.36 Å³/atom (293 K, diffraction)."], "structure": {"cell": {"a": 7.201, "b": 4.122, "c": 9.889, "beta": 91.48}, "sites": [["U", "1a", 0, 0.002, 0], ["Mo", "1c", 0.5, 0.1079, 0], ["Mo", "2e", 0.2541, 0.1007, 0.3224], ["Mo", "2e", 0.2431, 0.9016, 0.6857], ["O", "1a", 0, 0.5019, 0], ["O", "1c", 0.5, 0.52, 0], ["O", "2e", 0.0062, 1.0015, 0.2472], ["O", "2e", 0.1905, 1.0106, 0.4948], ["O", "2e", 0.2525, 0.5141, 0.3173], ["O", "2e", 0.2407, 0.4908, 0.6813], ["O", "2e", 0.2876, 0.0204, 0.1213], ["O", "2e", 0.2873, -0.0001, 0.8774], ["O", "2e", 0.501, 0.0124, 0.3463]], "relaxed_in": "r²SCAN+U (U = 1 eV on uranium and 2.7 eV on Mo)", "before_relaxation": {"source": "a measured one from the Crystallography Open Database", "space_group": "P2", "cell": {"a": 7.182, "b": 4.134, "c": 9.903, "beta": 90.2}, "sites": [["U", "1a", 0, 0, 0], ["Mo", "1c", 0.5, 0.1081, 0], ["Mo", "2e", 0.2489, 0.1003, 0.3199], ["Mo", "2e", 0.25, 0.9061, 0.6802], ["O", "1a", 0, 0.501, 0], ["O", "1c", 0.5, 0.52, 0], ["O", "2e", 0, 0.987, 0.25], ["O", "2e", 0.191, 0.999, 0.501], ["O", "2e", 0.247, 0.514, 0.32], ["O", "2e", 0.251, 0.503, 0.686], ["O", "2e", 0.299, 0.007, 0.125], ["O", "2e", 0.301, 0.007, 0.877], ["O", "2e", 0.498, 0.041, 0.349]]}}, "notes_on_the_results": {"notes": ["Through its 8 O, U shares edges with 6 Mo, and corners with 2 U. Through its 6 O, Mo1 shares edges with 2 U, and corners with 6 Mo (Mo–O–Mo 132 to 180°). Through their 6 O, Mo2 and Mo3 each share an edge with 1 U, and corners with 6 Mo (Mo–O–Mo 132 to 177°).", "The relaxed crystal is itself among the listed phases, one from the Materials Project, and the Materials Project or the COD lists a sample in its space group.", "Occupations of the f and d shells' natural orbitals, out of 1 for each spin, with U = 2.7 eV on Mo and 1 eV on uranium: U, majority 0.99, 0.28, 0.22, 0.17, 0.13, 0.04 × 2 and minority 0.20, 0.15, 0.11 × 2, 0.04, 0.03, 0.02; Mo1, majority 0.95, 0.40, 0.38, 0.36 × 2 and minority 0.37, 0.35, 0.32, 0.31, 0.15; Mo2, majority 0.41, 0.40, 0.39, 0.38, 0.37 and minority 0.41, 0.40, 0.38 × 2, 0.35; Mo3, majority 0.90, 0.40, 0.37 × 2, 0.35 and minority 0.37, 0.34, 0.33, 0.32, 0.19. These 5f orbitals are found without spin–orbit coupling, which would mix them, so the real states are combinations of them.", "The electrons with a U may settle in several states, and this is the lowest that a search found in this cell."]}, "run_times": {"relaxation_and_ground_state": ["The learned potential PET-OMat, first guess at the structure, which DFT may not use (22 atoms): 14 s on 4 vCPUs (AMD EPYC).", "r²SCAN+U single point, 3 runs (22 atoms): from 82 s (60 k-points, light settings) to 3.2 min (36 k-points, spin-polarised) on 4 vCPUs (AMD EPYC), summing to 6.4 min.", "r²SCAN+U single point, 25 runs (spin-polarised): from 22 s (22 atoms, 60 k-points, light settings) to 3.8 min (44 atoms, 75 k-points) on 16 vCPUs (AMD EPYC), summing to 30 min.", "r²SCAN+U search for the lowest filling of the orbitals, 2 runs (spin-polarised, light settings): 88 s (44 atoms, 6 k-points) and 1.8 min (22 atoms, 8 k-points) on 4 vCPUs (AMD EPYC).", "r²SCAN+U relaxation, 5 runs: from 2.8 min (22 atoms, 126 k-points, 3 steps) to 10 min (22 atoms, 60 k-points, 10 steps) on 16 vCPUs (AMD EPYC), summing to 27 min.", "r²SCAN+U relaxation, with its SCF unconverged (22 atoms, 60 k-points): 90 s on 16 vCPUs (AMD EPYC).", "r²SCAN+U single point with band energies, 3 runs (44 atoms, spin-polarised): from 72 s (15 k-points, bands at 13 k-points) to 4.6 min (75 k-points, bands at 59 k-points) on 16 vCPUs (AMD EPYC), summing to 9.2 min.", "r²SCAN+U+SOC single point with band energies (44 atoms, 15 k-points, bands at 13 k-points): 8.1 min on 16 vCPUs (AMD EPYC).", "Together these used 21 vCPU-hours."]}}